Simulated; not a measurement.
{"formula": "Pb2O(SeO4)", "space_group": "C2/m", "property": "effective masses", "method": {"name": "r²SCAN without spin–orbit coupling or phonons, as the bare bands' conductivity masses, averaged over each edge's carriers at 300 K", "program": "The DFT code and BoltzTraP2 26.3.1", "known_error": "In our tests against HSE06 with spin–orbit coupling, r²SCAN's mean masses were 8% off for the electrons of 12 semiconductors and 13% off for the holes of nine, which were mostly too light."}, "notes": ["A carrier's mass is the harmonic mean over directions.", "The distance to the next band is the least at one k-point, among the states within 0.1 eV of the edge.", "Spin–orbit coupling on its heavy atoms can change the masses markedly.", "Coordinates of k are in the reciprocal axes of the conventional cell.", "The remaining notes are on the crystal's structure and ground state.", "The gap in r²SCAN is typically 20 to 30% too narrow, by our tests."], "values": {"electron_mass_mₑ": 0.59, "electron_masses_by_direction_mₑ": {"at 14° from a": 0.36, "along b": 0.5, "at 14° from the normal to the ab plane": 3.4}, "electron_density_of_states_mass_mₑ": 0.93, "effective_density_of_conduction_states_at_300_K_per_cm3": 2.2e+19, "conduction_bottom_at": "zone-boundary point k = (1, 0, −0.5)", "distance_to_the_next_conduction_band_eV": 0.32, "hole_mass_mₑ": 2.0, "hole_masses_by_direction_mₑ": {"at 4° from c": 1.3, "along b": 1.8, "at 4° from the normal to the bc plane": 6.3}, "hole_density_of_states_mass_mₑ": 3.3, "effective_density_of_valence_states_at_300_K_per_cm3": 1.5e+20, "valence_top_at": "near k = (0, 0.57, 0)", "distance_to_the_next_valence_band_eV": 0.07}, "structure": {"cell": {"a": 14.093, "b": 5.75, "c": 7.21, "beta": 114.62}, "sites": [["Pb", "4i", 0.0186, 0, 0.2633], ["Pb", "4i", 0.3579, 0, 0.8894], ["Se", "4i", 0.3325, 0, 0.3405], ["O", "4g", 0, 0.2465, 0], ["O", "4i", 0.2091, 0, 0.3058], ["O", "4i", 0.4092, 0, 0.5871], ["O", "8j", 0.1458, 0.2686, 0.7718]], "relaxed_in": "r²SCAN", "starting_structure": "a calculated one from the Open Quantum Materials Database"}, "ground_state": {"method": "r²SCAN", "program": "dft", "energy_above_hull_meV_per_atom": 0, "magnetic_order": "none"}, "run_times": {"this_property": ["r²SCAN single point with band energies, 5 runs (16 atoms, 48 k-points): from 8 s (bands at 69 k-points) to 21 s (bands at 320 k-points) on 16 vCPUs (AMD EPYC), summing to 78 s.", "r²SCAN single point with band energies, 2 runs (16 atoms, 48 k-points): 10 s (bands at 1 k-point) and 22 s (bands at 30 k-points) on 4 vCPUs (AMD EPYC).", "BoltzTraP2, band interpolation and Boltzmann transport (16 atoms, 4 bands, 609 irreducible k-points): 26 s on 4 vCPUs (Intel Xeon).", "Together these used 25 vCPU-minutes."]}}